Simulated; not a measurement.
{"formula": "Ag5GaTe6", "space_group": "C2/m", "property": "orbital make-up of the electronic states", "method": {"name": "r²SCAN+rVV10, with Löwdin's projections of the states", "program": "our DFT code", "known_error": "In our tests on 61 crystals, our DFT code and VASP agreed within 0.05 eV on a centre and 1 point on a share nine times in ten, but another choice of orbitals often changes a share by 10 to 60% of itself, and typically moves a centre by 0.1 eV, or by 0.3 for an early metal's d and 0.7 for a metal's p."}, "notes": ["Our DFT code projects the states on free atoms' orbitals, made orthogonal by Löwdin's method, and our own script averages over energy, so counts and shares are approximate.", "A shell's centre is the mean energy of the middle 80% of its filled states, over all its element's atoms, and its marks are the means around their 10% and 90% points. Its count includes its share of the bonds, so a formally empty shell has one too.", "Energies are from the Fermi level, and states are counted down to −12 eV, or −17 for Ga 4s, Ga 4p, Te 5s and Te 5p. A shell may have gaps between its marks, so its centre is a mean and needn't be a level. Weight in a distant band can pull a mark far out, and the centre too.", "Densities of states are of both spins, and are converged to about 5%, except beside narrow peaks and in dips. Those at the Fermi level are averaged over about 0.1 eV, so beside a steep edge they take in its tail.", "The rest of the states lies in shells that aren't named, such as most elements' outer s, or in no orbital, as between the atoms. Most metals' empty p shells aren't projected on, so their neighbours' counts and shares take in part of that weight.", "These states are calculated without spin–orbit coupling, which would split Te 5p."], "values": {"filled_shells": {"Ag 4d": {"electrons_per_atom": 9.8, "centre_eV": -4.54, "lower_mark_eV": -5.4, "upper_mark_eV": -3.2}, "Ga 4s": {"electrons_per_atom": 1.3, "centre_eV": -6.41, "lower_mark_eV": -11.8, "upper_mark_eV": -2.8}, "Ga 4p": {"electrons_per_atom": 1.9, "centre_eV": null, "lower_mark_eV": null, "upper_mark_eV": -1.1}, "Te 5s": {"electrons_per_atom": 1.8, "centre_eV": -11.33, "lower_mark_eV": -12.2, "upper_mark_eV": -6.9}, "Te 5p": {"electrons_per_atom": 4.5, "centre_eV": -2.86, "lower_mark_eV": -5.6, "upper_mark_eV": -0.5}}, "states_at_the_fermi_level_per_eV_per_atom": 0.41, "mean_states_per_eV_per_atom_in_ranges_from_the_fermi_level": {"−1.5 to 0 eV": 0.57, "−0.3 to 0 eV": 0.48, "0 to 0.3 eV": 0.43, "0 to 1.5 eV": 0.31}, "shares_at_the_fermi_level_percent": {"Te 5p": 74, "Ag 4d": 13, "Ga 4s": 2, "Ga 4p": 2, "Te 5s": 2, "the rest": 8}, "states_at_the_fermi_level_per_eV_per_atom_of_its_element": {"Ag 4d": 0.13, "Ga 4s": 0.093, "Ga 4p": 0.089, "Te 5s": 0.013, "Te 5p": 0.61}}, "structure": {"cell": {"a": 7.177, "b": 12.263, "c": 7.117, "beta": 110.32}, "sites": [["Ag", "2a", 0, 0, 0], ["Ag", "4g", 0, 0.3393, 0], ["Ag", "4h", 0, 0.1716, 0.5], ["Ga", "2d", 0, 0.5, 0.5], ["Te", "4i", 0.2335, 0, 0.7283], ["Te", "8j", 0.2271, 0.3372, 0.7547]], "relaxed_in": "r²SCAN+rVV10", "starting_structure": "a calculated one from the Alexandria database"}, "ground_state": {"method": "r²SCAN+rVV10", "program": "our DFT code", "energy_above_hull_meV_per_atom": 67, "magnetic_order": "none"}, "notes_on_the_results": {"notes": ["Part of Ga 4p lies far down, among the s bands, which pull its lower mark down to −11.6 eV, and can pull its centre too, which comes out at −5.45 eV, so neither is given as a value.", "Within 1.5 eV of the Fermi level the density of states, per eV and atom and averaged over about 0.1 eV, is highest (0.64) at −1.35 eV. Within 1.5 eV of the Fermi level it is lowest (0.093) at the upper end of that range."]}, "run_times": {"this_property": ["Our DFT code, r²SCAN+rVV10 single point with density of states (12 atoms, 6×6×6 k-mesh, 1,210-point k-mesh for the density of states): 1.9 min on 16 vCPUs (Intel Xeon)."]}}